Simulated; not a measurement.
{"formula": "Nb4Cr2Si5", "space_group": "Ibam", "property": "a calculation that gave no result", "of": {"calculation": "a search for hops in a learned potential", "settings": {"ion": "Si", "by": "interstitial"}}, "method": {"name": "a search for hops in a learned potential, for the crystal as relaxed in r²SCAN", "program": "UPET 0.3.1, and the DFT code"}, "notes": ["The remaining notes are on the crystal's structure and ground state.", "r²SCAN puts the magnetic metals Cr, Fe and Co too low in energy beside many of their compounds, so one that has been made can seem unstable, most of all where that element is among its competing phases.", "r²SCAN can give a metal moments that are too large, or that the real one lacks, and can choose the wrong order."], "structure": {"cell": {"a": 7.912, "b": 16.273, "c": 4.953}, "sites": [["Nb", "8j", 0.1152, 0.1423, 0], ["Nb", "8j", 0.2446, 0.4357, 0], ["Cr", "8g", 0, 0.3065, 0.25], ["Si", "4a", 0, 0, 0.25], ["Si", "8j", 0.0808, 0.5678, 0], ["Si", "8j", 0.2075, 0.7817, 0]], "relaxed_in": "r²SCAN", "starting_structure": "a calculated one from the Materials Project"}, "ground_state": {"method": "r²SCAN", "program": "dft", "energy_above_hull_meV_per_atom": 21, "magnetic_order": "antiferromagnetic"}, "notes_on_the_results": {"notes": ["No barrier is given for interstitial Si, since the search in the learned potential failed to reach the saddle of a hop that may decide the barrier. So DFT had no sound path to calculate. The search ran in the learned potential PET-OMat, in a supercell of 88 atoms that repeats every 9.3 Å, with the crystal's lattice held. The interstitial and its saddles were then relaxed again in a cell of 264 atoms (15.8 Å), whose energies are given. The interstitial can rest in several forms. Form A is at (0.50, 0.00, 0.25), with 4 Si at 2.23 Å and 4 Nb at 2.50 Å. Form B, which is 0.21 eV lower, is at (0.13, 0.31, 0.24), with 1 Cr at 2.15 Å and 3 Si at 2.25 to 2.45 Å (1 atom of Cr has moved 1.2 Å). Form C, which is 0.69 eV higher, is a pair of Si atoms 4.41 Å apart that share one Si3 site (1 atom of Nb has moved 1.2 Å). Energies are counted from the interstitial's lowest form. The interstitial's lowest hops are one from form B to form B, in which 2 atoms move together, by 2.03 and 1.83 Å, with its saddle at 0.34 eV; one from form B to form B, of 2.39 Å along c, at 0.60 eV; one from form B to form B, in which 2 atoms move together, by 2.03 and 2.03 Å, at 0.77 eV; one from form B to form B, in which 2 atoms move together, by 1.83 and 1.83 Å, at 0.77 eV; one from form B to form A, in which 2 atoms move together, by 2.44 and 1.77 Å, at 0.91 eV. Of 35 candidate hops, 15 were followed to a saddle, and 6 of those proved to be several hops in a row. The search dropped 1 of the 35 beforehand, for lying over about 5 eV halfway or for sliding to another resting place. As the potential relaxes them, without DFT, the hops that it followed to a saddle cross the crystal along c at 0.34 eV, which is at best an upper limit. That figure doesn't count as a value. Halfway along, and roughly relaxed by the potential in the smaller cell, one hop whose saddle wasn't reached lies at 0.24 eV. The search broke down there, so that is no result. Its band had its highest image at 1.09 eV when given up, which is no result either. Every barrier, place, length and energy here, but the perfect crystal's, comes from structures that the learned potential relaxed and DFT didn't. Fixed settings of the search for hops, unless a run says otherwise: BFGS relaxes the defect's forms to 0.015 eV/Å or for 150 steps, whichever comes first. Each hop is first relaxed halfway along, in up to 5 of the roomiest ways past the atoms in between. Only hops that may bear on a barrier, and a few more, get a band, by one of those ways. Another way gets one only if its middle lies below that band's top, so a lower way can be missed. A band starts with 5 to 9 images between its ends, and has springs of 1 eV/Å² and the improved tangent. FIRE moves it to 0.3 eV/Å or for 25 steps, and then, with its top image climbing and looser limits for the others, to 0.04 eV/Å or for 80 steps. A band that passes a resting place is split there. A top image that hasn't settled is then moved on its own, by BFGS. A hop is given up if its ends relax to other places, if over 0.12 eV/Å is left on its top image, or if an atom jumps over 2.2 Å between images. In a larger cell BFGS relaxes each form and saddle to 0.01 eV/Å or for 110 steps, with a saddle kept from moving along its unstable mode, or along its band if none is found. It counts as lost there if its fastest atom's distance to one of its 4 nearest neighbours changes by over 0.3 Å. Any band still running 120 minutes into the search is stopped, and so is any relaxation at 180 minutes. Fixed settings of the denser bands in PET-OMat: up to 12 hops that still have no saddle, and may decide the easiest path or the barrier that was asked for, get such bands from two starts, and keep the lower. Those have 7 to 35 images between their ends, whatever number the run has set, and springs of 5 eV/Å². FIRE moves them whole for up to 250 steps, and only then do their top images climb, by BFGS. They are given up 220 minutes into the search, and in this potential the search's other two limits on time are 180 minutes longer than usual. Within one search, any second potential only recalculates the energies, with no atom moved, and its figures aren't given here."]}, "run_times": {"this_calculation": ["The learned potential PET-OMat, relaxations and nudged elastic bands for an interstitial's hops, then single points of the smaller cell in MACE-MPA-0 (89 atoms, at least 15 paths, minima and saddles relaxed again with 265 atoms): 4.3 h on 16 vCPUs (AMD EPYC)."]}}